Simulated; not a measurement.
{"formula": "Ge2SeS", "space_group": "R3m", "property": "dielectric response", "method": {"name": "r²SCAN perturbation theory for the field, and r²SCAN+rVV10 finite displacements for the vibrations, at 0 K", "program": "dft", "known_error": "In our tests against measurements, in r²SCAN, electronic permittivities of main-group and closed-shell compounds were typically 4% too high (65 crystals), and static ones under 20 were 4% off (85, mostly measured at room temperature)."}, "notes": ["In our tests on crystals that have gaps under 1.5 eV and no Pb or Bi, the electronic permittivity was up to 40% off.", "The indices and the reflectance, at normal incidence, hold well below the gap and above the vibrations, and the polarisability is by Clausius and Mossotti's relation. A single permittivity is a mean over directions, and the single index and the reflectance follow from the mean electronic permittivity. The principal indices are listed lowest first, and the birefringence is their spread.", "Tensors have x along a and y in the plane of a and b, and a Born tensor is that of the atom at its site's listed position, with a row for each direction of the field. An element's sites are numbered in the structure's order.", "The listed frequencies are harmonic, at Γ and transverse, with each degenerate set given once. Stability away from Γ wasn't calculated.", "The static permittivity is for a cell that keeps its shape, so it leaves out any part from a piezoelectric strain."], "caution": "Some of these results are doubtful; see the notes after them.", "values": {"static_permittivity": 11.5, "electronic_permittivity": 8.35, "ionic_permittivity": 3.1, "refractive_index": 2.89, "principal_refractive_indices": [2.637, 3.009, 3.009], "birefringence": 0.372, "reflectance_below_the_gap": 0.236, "electronic_polarisability_Å3_per_formula_unit": 16.9, "static_permittivity_tensor": [[13.5, 0, 0], [0, 13.5, 0], [0, 0, 7.36]], "electronic_permittivity_tensor": [[9.05, 0, 0], [0, 9.05, 0], [0, 0, 6.95]], "born_charges_e": [{"site": "Ge1", "mean": 1.99, "tensor": [[2.49, 0, 0], [0, 2.49, 0], [0, 0, 0.98]]}, {"site": "Ge2", "mean": 1.82, "tensor": [[2.17, 0, 0], [0, 2.17, 0], [0, 0, 1.12]]}, {"site": "Se", "mean": -1.78, "tensor": [[-2.11, 0, 0], [0, -2.11, 0], [0, 0, -1.1]]}, {"site": "S", "mean": -2.04, "tensor": [[-2.55, 0, 0], [0, -2.55, 0], [0, 0, -1.01]]}], "infrared_active_frequencies_cm-1": [34, 56, 189, 228, 279, 350], "permittivity_that_each_adds": [0.0, 0.0, 1.2, 1.77, 0.08, 0.05], "other_optical_frequencies_cm-1": [], "highest_polar_longitudinal_frequency_cm-1": 355}, "structure": {"cell": {"a": 3.591, "c": 26.787}, "sites": [["Ge", "3a", 0, 0, 0], ["Ge", "3a", 0, 0, 0.164], ["Se", "3a", 0, 0, 0.5513], ["S", "3a", 0, 0, 0.3819]], "relaxed_in": "r²SCAN+rVV10", "starting_structure": "a calculated one from the Alexandria database"}, "ground_state": {"method": "r²SCAN+rVV10", "program": "dft", "energy_above_hull_meV_per_atom": 96, "magnetic_order": "none"}, "notes_on_the_results": {"notes": ["The least direct gap is only 1.37 eV in r²SCAN+rVV10, whose gaps are usually too narrow, so the electronic permittivity and the figures that grow with it may be too large. In our tests r²SCAN's ε∞ was 7% above measurement in GaAs, but 29% in Cu₂O, whose band edge has d states.", "Of the 3.10 that the ions add to the mean permittivity, 1.77 comes from the vibration at 228 cm⁻¹ (kinetic energy 70% S and 30% Ge) and 1.20 from that at 189 cm⁻¹ (52% Ge and 48% Se). The polar vibrations' mean frequency, weighted by what each adds and taken over inverse squares, is 212 cm⁻¹.", "The lowest optical vibration's kinetic energy is 62% Ge, 21% Se and 17% S, and the highest one's 68% S and 31% Ge.", "The remaining notes are on the crystal's structure and ground state.", "Another structure of this formula, one from the Materials Project in space group Pmc2_1, lies 65 meV per atom below the crystal.", "In r²SCAN+rVV10, a gap as narrow as this crystal's is often half the real one, or less."]}, "run_times": {"this_property": ["r²SCAN+rVV10 finite-difference Γ-point phonons with their ground state (4 atoms, 338 k-points): 39 s on 16 vCPUs (AMD EPYC).", "r²SCAN DFPT permittivity and Born charges with their ground state (4 atoms, 338 k-points, further k-points of its own for the field's response): 65 s on 4 vCPUs (AMD EPYC).", "Together these used 15 vCPU-minutes."]}}